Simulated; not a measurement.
{"series": "O₂ molecules in amorphous In–Ga oxide (In:Ga = 1:2)", "what_changes": "the site", "about": "These values are gathered from the members' own records, and the series may have further members that aren't given here. A pair of members is compared in the methods that have both. The methods disagree on it if two put it in opposite orders, each by more than any stated margin, and it's otherwise too close to tell if one is within that margin. Signs are counted likewise. A percentage is null where the mean size is within the margin. Agreement between methods doesn't show that they're right.", "quantities": [{"quantity": "the barrier of the lowest hop found at charge 0 (O₂ moves to another place), in eV"}, {"quantity": "the level (0/−2) from the conduction edge, in eV", "methods_and_checks": ["Plane-wave PAW DFT in our DFT code, in periodic amorphous cells of about 72 metal atoms that a learned potential quenched and r²SCAN relaxed. r²SCAN found the structures, and the hybrids are single points there. DD-PBE0 has 1/ε∞ of exact exchange, and HISS is a double range-separated hybrid. Each site is an O that was chosen beside its cell's widest void. \"HSE06, relaxed\" is no single point, but has each structure converged again in HSE06. At each charge DFT relaxed starting structures about the site. Where a first round of those gave a form of the wanted sort, with an even number of electrons, a learned potential proposed more. The lowest form of that sort was taken, which needn't be the lowest in the cell. Where hops were searched, it then settled, step by step, into any lower minimum that it reaches with its charge kept, either over less than 0.2 eV or, if that minimum is no hop away, by a way no higher than its lowest hop. The film wasn't annealed about it. The two added O stay bonded: as a molecule at 0, a superoxide at −1 and a peroxide at −2. Unlike other even forms, the molecule was relaxed with spin, as a triplet, and has to keep at least 1.4 of its spin of 2 on its own atoms. Two separate added O may lie lower, and so may the charge −4, as two oxide ions. The first starts lay within about 3.5 Å of the chosen O, and were followed wherever they relaxed to. No dispersion correction was added, which would lower a molecule's energy in the film. Its turning and rattling are treated as harmonic vibrations, which is crude in a wide void. A formation energy has the Fermi level at the same method's conduction edge, counts O from ½O₂ at rest, and has Kumagai and Oba's correction for a charge's images. A level (q/q′) is the Fermi level at which those charges' lowest forms tie. Unless they say otherwise, levels are counted from the same method's conduction edge in the perfect cell, with its atoms at rest, so a positive one is in the band. The valence edge is that cell's highest filled level, and a level under it means that the holes would rather be in the band. Two charges' forms may lie at different places, and what is calculated from both then includes the energy of that move. A site that has no such form, as one that traps nothing, has no value. At 30 sites of ten such defects in three compositions, r²SCAN's search was repeated with up to twice the starts and other random shakes. Of their 55 forms, 51 kept their energy within 0.05 eV. The other four differed by 0.3 to 0.5 eV (20 to 35% of r²SCAN's mean gap), two each way, so a search can miss a lower form. In cells four times as large, relaxed again in r²SCAN at the lower cutoff and with no new search, 55 formation energies moved by 0.13 eV, and 39 levels by 0.12 (root mean squares; both about 9% of that gap). Those of charged added O, of two holes and of two trapped electrons moved by up to 0.5. At the same structures, 16 r²SCAN levels differed in VASP by 0.04 eV, and 47 formation energies by 0.08 (root mean squares; 3 and 6% of that gap). From each method's conduction edge, 27 two-electron levels of added O, and of N, F or Cl in an O's place, lay on average 0.60 eV higher in r²SCAN than in the RPA with G₀W₀'s edge, and 0.42 higher in HSE06 (20 and 14% of G₀W₀'s gap). DD-PBE0's and HISS's differed from the RPA's by 2 and 4% of it (root mean squares). No energy or level of this defect in an amorphous film was compared with a measurement, so those and their trends with composition are unchecked. We found no sound measured energy of a peroxide of In, Ga or Zn. In crystals, the enthalpies of making Li₂O₂, SrO₂ and BaO₂ from their metals' oxides and O₂ were compared with measured ones, at 298 K and with r²SCAN's harmonic modes. HSE06's were too high by 0.29 eV for each added O (a root mean square; 49% of their size), which misses our bar of 0.2 eV, DD-PBE0's by 49%, HISS's by 41% and r²SCAN's by 27%. HSE06's changes between metals were off by 17% of the measured changes, within our bar of 50%. HSE06's gap of amorphous InGaZnO₄ is 21% under measured ones, and DD-PBE0's and HISS's are 8 to 9% over."], "members": [{"member": "cell 1, site 105", "r²SCAN": -0.85}, {"member": "cell 2, site 134", "r²SCAN": -0.44}, {"member": "cell 3, site 79", "r²SCAN": -0.72}, {"member": "cell 4, site 116", "note": "Its charges' forms lie 5.0 Å apart.", "r²SCAN": -0.31}, {"member": "cell 5, site 112", "r²SCAN": -0.65}, {"member": "cell 6, site 82", "r²SCAN": -0.86}, {"member": "cell 7, site 155", "r²SCAN": -0.37}, {"member": "cell 8, site 87", "note": "Its charges' forms lie 3.6 Å apart.", "r²SCAN": -0.6}]}, {"quantity": "the level (0/−1) from the conduction edge, in eV", "methods_and_checks": ["Plane-wave PAW DFT in our DFT code, in periodic amorphous cells of about 72 metal atoms that a learned potential quenched and r²SCAN relaxed. r²SCAN found the structures, and the hybrids are single points there. DD-PBE0 has 1/ε∞ of exact exchange, and HISS is a double range-separated hybrid. Each site is an O that was chosen beside its cell's widest void. \"HSE06, relaxed\" is no single point, but has each structure converged again in HSE06. At each charge DFT relaxed starting structures about the site. Where a first round of those gave a form of the wanted sort, with an even number of electrons, a learned potential proposed more. The lowest form of that sort was taken, which needn't be the lowest in the cell. Where hops were searched, it then settled, step by step, into any lower minimum that it reaches with its charge kept, either over less than 0.2 eV or, if that minimum is no hop away, by a way no higher than its lowest hop. The film wasn't annealed about it. The two added O stay bonded: as a molecule at 0, a superoxide at −1 and a peroxide at −2. Unlike other even forms, the molecule was relaxed with spin, as a triplet, and has to keep at least 1.4 of its spin of 2 on its own atoms. Two separate added O may lie lower, and so may the charge −4, as two oxide ions. The first starts lay within about 3.5 Å of the chosen O, and were followed wherever they relaxed to. No dispersion correction was added, which would lower a molecule's energy in the film. Its turning and rattling are treated as harmonic vibrations, which is crude in a wide void. A formation energy has the Fermi level at the same method's conduction edge, counts O from ½O₂ at rest, and has Kumagai and Oba's correction for a charge's images. A level (q/q′) is the Fermi level at which those charges' lowest forms tie. Unless they say otherwise, levels are counted from the same method's conduction edge in the perfect cell, with its atoms at rest, so a positive one is in the band. The valence edge is that cell's highest filled level, and a level under it means that the holes would rather be in the band. Two charges' forms may lie at different places, and what is calculated from both then includes the energy of that move. A site that has no such form, as one that traps nothing, has no value. At 30 sites of ten such defects in three compositions, r²SCAN's search was repeated with up to twice the starts and other random shakes. Of their 55 forms, 51 kept their energy within 0.05 eV. The other four differed by 0.3 to 0.5 eV (20 to 35% of r²SCAN's mean gap), two each way, so a search can miss a lower form. In cells four times as large, relaxed again in r²SCAN at the lower cutoff and with no new search, 55 formation energies moved by 0.13 eV, and 39 levels by 0.12 (root mean squares; both about 9% of that gap). Those of charged added O, of two holes and of two trapped electrons moved by up to 0.5. At the same structures, 16 r²SCAN levels differed in VASP by 0.04 eV, and 47 formation energies by 0.08 (root mean squares; 3 and 6% of that gap). From each method's conduction edge, 27 two-electron levels of added O, and of N, F or Cl in an O's place, lay on average 0.60 eV higher in r²SCAN than in the RPA with G₀W₀'s edge, and 0.42 higher in HSE06 (20 and 14% of G₀W₀'s gap). DD-PBE0's and HISS's differed from the RPA's by 2 and 4% of it (root mean squares). No energy or level of this defect in an amorphous film was compared with a measurement, so those and their trends with composition are unchecked. We found no sound measured energy of a peroxide of In, Ga or Zn. In crystals, the enthalpies of making Li₂O₂, SrO₂ and BaO₂ from their metals' oxides and O₂ were compared with measured ones, at 298 K and with r²SCAN's harmonic modes. HSE06's were too high by 0.29 eV for each added O (a root mean square; 49% of their size), which misses our bar of 0.2 eV, DD-PBE0's by 49%, HISS's by 41% and r²SCAN's by 27%. HSE06's changes between metals were off by 17% of the measured changes, within our bar of 50%. HSE06's gap of amorphous InGaZnO₄ is 21% under measured ones, and DD-PBE0's and HISS's are 8 to 9% over."], "members": [{"member": "cell 1, site 105", "r²SCAN": -0.97}, {"member": "cell 2, site 134"}, {"member": "cell 3, site 79", "r²SCAN": -0.91}, {"member": "cell 4, site 116", "r²SCAN": -0.31}, {"member": "cell 5, site 112", "r²SCAN": -1.03}, {"member": "cell 6, site 82", "r²SCAN": -1.2}, {"member": "cell 7, site 155", "r²SCAN": -0.43}, {"member": "cell 8, site 87", "note": "Its charges' forms lie 3.5 Å apart.", "r²SCAN": -0.63}]}, {"quantity": "the level (−1/−2) from the conduction edge, in eV", "methods_and_checks": ["Plane-wave PAW DFT in our DFT code, in periodic amorphous cells of about 72 metal atoms that a learned potential quenched and r²SCAN relaxed. r²SCAN found the structures, and the hybrids are single points there. DD-PBE0 has 1/ε∞ of exact exchange, and HISS is a double range-separated hybrid. Each site is an O that was chosen beside its cell's widest void. \"HSE06, relaxed\" is no single point, but has each structure converged again in HSE06. At each charge DFT relaxed starting structures about the site. Where a first round of those gave a form of the wanted sort, with an even number of electrons, a learned potential proposed more. The lowest form of that sort was taken, which needn't be the lowest in the cell. Where hops were searched, it then settled, step by step, into any lower minimum that it reaches with its charge kept, either over less than 0.2 eV or, if that minimum is no hop away, by a way no higher than its lowest hop. The film wasn't annealed about it. The two added O stay bonded: as a molecule at 0, a superoxide at −1 and a peroxide at −2. Unlike other even forms, the molecule was relaxed with spin, as a triplet, and has to keep at least 1.4 of its spin of 2 on its own atoms. Two separate added O may lie lower, and so may the charge −4, as two oxide ions. The first starts lay within about 3.5 Å of the chosen O, and were followed wherever they relaxed to. No dispersion correction was added, which would lower a molecule's energy in the film. Its turning and rattling are treated as harmonic vibrations, which is crude in a wide void. A formation energy has the Fermi level at the same method's conduction edge, counts O from ½O₂ at rest, and has Kumagai and Oba's correction for a charge's images. A level (q/q′) is the Fermi level at which those charges' lowest forms tie. Unless they say otherwise, levels are counted from the same method's conduction edge in the perfect cell, with its atoms at rest, so a positive one is in the band. The valence edge is that cell's highest filled level, and a level under it means that the holes would rather be in the band. Two charges' forms may lie at different places, and what is calculated from both then includes the energy of that move. A site that has no such form, as one that traps nothing, has no value. At 30 sites of ten such defects in three compositions, r²SCAN's search was repeated with up to twice the starts and other random shakes. Of their 55 forms, 51 kept their energy within 0.05 eV. The other four differed by 0.3 to 0.5 eV (20 to 35% of r²SCAN's mean gap), two each way, so a search can miss a lower form. In cells four times as large, relaxed again in r²SCAN at the lower cutoff and with no new search, 55 formation energies moved by 0.13 eV, and 39 levels by 0.12 (root mean squares; both about 9% of that gap). Those of charged added O, of two holes and of two trapped electrons moved by up to 0.5. At the same structures, 16 r²SCAN levels differed in VASP by 0.04 eV, and 47 formation energies by 0.08 (root mean squares; 3 and 6% of that gap). From each method's conduction edge, 27 two-electron levels of added O, and of N, F or Cl in an O's place, lay on average 0.60 eV higher in r²SCAN than in the RPA with G₀W₀'s edge, and 0.42 higher in HSE06 (20 and 14% of G₀W₀'s gap). DD-PBE0's and HISS's differed from the RPA's by 2 and 4% of it (root mean squares). No energy or level of this defect in an amorphous film was compared with a measurement, so those and their trends with composition are unchecked. We found no sound measured energy of a peroxide of In, Ga or Zn. In crystals, the enthalpies of making Li₂O₂, SrO₂ and BaO₂ from their metals' oxides and O₂ were compared with measured ones, at 298 K and with r²SCAN's harmonic modes. HSE06's were too high by 0.29 eV for each added O (a root mean square; 49% of their size), which misses our bar of 0.2 eV, DD-PBE0's by 49%, HISS's by 41% and r²SCAN's by 27%. HSE06's changes between metals were off by 17% of the measured changes, within our bar of 50%. HSE06's gap of amorphous InGaZnO₄ is 21% under measured ones, and DD-PBE0's and HISS's are 8 to 9% over."], "members": [{"member": "cell 1, site 105", "r²SCAN": -0.72}, {"member": "cell 2, site 134", "r²SCAN": -0.33}, {"member": "cell 3, site 79", "r²SCAN": -0.53}, {"member": "cell 4, site 116", "note": "Its charges' forms lie 4.7 Å apart.", "r²SCAN": -0.31}, {"member": "cell 5, site 112", "r²SCAN": -0.26}, {"member": "cell 6, site 82", "r²SCAN": -0.53}, {"member": "cell 7, site 155", "r²SCAN": -0.31}, {"member": "cell 8, site 87", "r²SCAN": -0.57}]}, {"quantity": "the correlation energy U, which is the second electron's level less the first's, in eV", "methods_and_checks": ["Plane-wave PAW DFT in our DFT code, in periodic amorphous cells of about 72 metal atoms that a learned potential quenched and r²SCAN relaxed. r²SCAN found the structures, and the hybrids are single points there. DD-PBE0 has 1/ε∞ of exact exchange, and HISS is a double range-separated hybrid. Each site is an O that was chosen beside its cell's widest void. \"HSE06, relaxed\" is no single point, but has each structure converged again in HSE06. At each charge DFT relaxed starting structures about the site. Where a first round of those gave a form of the wanted sort, with an even number of electrons, a learned potential proposed more. The lowest form of that sort was taken, which needn't be the lowest in the cell. Where hops were searched, it then settled, step by step, into any lower minimum that it reaches with its charge kept, either over less than 0.2 eV or, if that minimum is no hop away, by a way no higher than its lowest hop. The film wasn't annealed about it. The two added O stay bonded: as a molecule at 0, a superoxide at −1 and a peroxide at −2. Unlike other even forms, the molecule was relaxed with spin, as a triplet, and has to keep at least 1.4 of its spin of 2 on its own atoms. Two separate added O may lie lower, and so may the charge −4, as two oxide ions. The first starts lay within about 3.5 Å of the chosen O, and were followed wherever they relaxed to. No dispersion correction was added, which would lower a molecule's energy in the film. Its turning and rattling are treated as harmonic vibrations, which is crude in a wide void. A formation energy has the Fermi level at the same method's conduction edge, counts O from ½O₂ at rest, and has Kumagai and Oba's correction for a charge's images. A level (q/q′) is the Fermi level at which those charges' lowest forms tie. Unless they say otherwise, levels are counted from the same method's conduction edge in the perfect cell, with its atoms at rest, so a positive one is in the band. The valence edge is that cell's highest filled level, and a level under it means that the holes would rather be in the band. Two charges' forms may lie at different places, and what is calculated from both then includes the energy of that move. A site that has no such form, as one that traps nothing, has no value. At 30 sites of ten such defects in three compositions, r²SCAN's search was repeated with up to twice the starts and other random shakes. Of their 55 forms, 51 kept their energy within 0.05 eV. The other four differed by 0.3 to 0.5 eV (20 to 35% of r²SCAN's mean gap), two each way, so a search can miss a lower form. In cells four times as large, relaxed again in r²SCAN at the lower cutoff and with no new search, 55 formation energies moved by 0.13 eV, and 39 levels by 0.12 (root mean squares; both about 9% of that gap). Those of charged added O, of two holes and of two trapped electrons moved by up to 0.5. At the same structures, 16 r²SCAN levels differed in VASP by 0.04 eV, and 47 formation energies by 0.08 (root mean squares; 3 and 6% of that gap). From each method's conduction edge, 27 two-electron levels of added O, and of N, F or Cl in an O's place, lay on average 0.60 eV higher in r²SCAN than in the RPA with G₀W₀'s edge, and 0.42 higher in HSE06 (20 and 14% of G₀W₀'s gap). DD-PBE0's and HISS's differed from the RPA's by 2 and 4% of it (root mean squares). No energy or level of this defect in an amorphous film was compared with a measurement, so those and their trends with composition are unchecked. We found no sound measured energy of a peroxide of In, Ga or Zn. In crystals, the enthalpies of making Li₂O₂, SrO₂ and BaO₂ from their metals' oxides and O₂ were compared with measured ones, at 298 K and with r²SCAN's harmonic modes. HSE06's were too high by 0.29 eV for each added O (a root mean square; 49% of their size), which misses our bar of 0.2 eV, DD-PBE0's by 49%, HISS's by 41% and r²SCAN's by 27%. HSE06's changes between metals were off by 17% of the measured changes, within our bar of 50%. HSE06's gap of amorphous InGaZnO₄ is 21% under measured ones, and DD-PBE0's and HISS's are 8 to 9% over."], "members": [{"member": "cell 1, site 105", "r²SCAN": 0.25}, {"member": "cell 2, site 134", "r²SCAN": 0.23}, {"member": "cell 3, site 79", "r²SCAN": 0.39}, {"member": "cell 4, site 116", "note": "Its charges' forms lie up to 5.0 Å apart.", "r²SCAN": 0.0}, {"member": "cell 5, site 112", "r²SCAN": 0.78}, {"member": "cell 6, site 82", "r²SCAN": 0.67}, {"member": "cell 7, site 155", "r²SCAN": 0.12}, {"member": "cell 8, site 87", "note": "Its charges' forms lie up to 3.6 Å apart.", "r²SCAN": 0.07}]}, {"quantity": "the formation energy at charge 0, in eV", "methods_and_checks": ["Plane-wave PAW DFT in our DFT code, in periodic amorphous cells of about 72 metal atoms that a learned potential quenched and r²SCAN relaxed. r²SCAN found the structures, and the hybrids are single points there. DD-PBE0 has 1/ε∞ of exact exchange, and HISS is a double range-separated hybrid. Each site is an O that was chosen beside its cell's widest void. \"HSE06, relaxed\" is no single point, but has each structure converged again in HSE06. At each charge DFT relaxed starting structures about the site. Where a first round of those gave a form of the wanted sort, with an even number of electrons, a learned potential proposed more. The lowest form of that sort was taken, which needn't be the lowest in the cell. Where hops were searched, it then settled, step by step, into any lower minimum that it reaches with its charge kept, either over less than 0.2 eV or, if that minimum is no hop away, by a way no higher than its lowest hop. The film wasn't annealed about it. The two added O stay bonded: as a molecule at 0, a superoxide at −1 and a peroxide at −2. Unlike other even forms, the molecule was relaxed with spin, as a triplet, and has to keep at least 1.4 of its spin of 2 on its own atoms. Two separate added O may lie lower, and so may the charge −4, as two oxide ions. The first starts lay within about 3.5 Å of the chosen O, and were followed wherever they relaxed to. No dispersion correction was added, which would lower a molecule's energy in the film. Its turning and rattling are treated as harmonic vibrations, which is crude in a wide void. A formation energy has the Fermi level at the same method's conduction edge, counts O from ½O₂ at rest, and has Kumagai and Oba's correction for a charge's images. A level (q/q′) is the Fermi level at which those charges' lowest forms tie. Unless they say otherwise, levels are counted from the same method's conduction edge in the perfect cell, with its atoms at rest, so a positive one is in the band. The valence edge is that cell's highest filled level, and a level under it means that the holes would rather be in the band. Two charges' forms may lie at different places, and what is calculated from both then includes the energy of that move. A site that has no such form, as one that traps nothing, has no value. At 30 sites of ten such defects in three compositions, r²SCAN's search was repeated with up to twice the starts and other random shakes. Of their 55 forms, 51 kept their energy within 0.05 eV. The other four differed by 0.3 to 0.5 eV (20 to 35% of r²SCAN's mean gap), two each way, so a search can miss a lower form. In cells four times as large, relaxed again in r²SCAN at the lower cutoff and with no new search, 55 formation energies moved by 0.13 eV, and 39 levels by 0.12 (root mean squares; both about 9% of that gap). Those of charged added O, of two holes and of two trapped electrons moved by up to 0.5. At the same structures, 16 r²SCAN levels differed in VASP by 0.04 eV, and 47 formation energies by 0.08 (root mean squares; 3 and 6% of that gap). From each method's conduction edge, 27 two-electron levels of added O, and of N, F or Cl in an O's place, lay on average 0.60 eV higher in r²SCAN than in the RPA with G₀W₀'s edge, and 0.42 higher in HSE06 (20 and 14% of G₀W₀'s gap). DD-PBE0's and HISS's differed from the RPA's by 2 and 4% of it (root mean squares). No energy or level of this defect in an amorphous film was compared with a measurement, so those and their trends with composition are unchecked. We found no sound measured energy of a peroxide of In, Ga or Zn. In crystals, the enthalpies of making Li₂O₂, SrO₂ and BaO₂ from their metals' oxides and O₂ were compared with measured ones, at 298 K and with r²SCAN's harmonic modes. HSE06's were too high by 0.29 eV for each added O (a root mean square; 49% of their size), which misses our bar of 0.2 eV, DD-PBE0's by 49%, HISS's by 41% and r²SCAN's by 27%. HSE06's changes between metals were off by 17% of the measured changes, within our bar of 50%. HSE06's gap of amorphous InGaZnO₄ is 21% under measured ones, and DD-PBE0's and HISS's are 8 to 9% over."], "members": [{"member": "cell 1, site 105", "r²SCAN": 1.0}, {"member": "cell 2, site 134", "r²SCAN": 0.59}, {"member": "cell 3, site 79", "r²SCAN": 1.31}, {"member": "cell 4, site 116", "r²SCAN": 0.8}, {"member": "cell 5, site 112", "r²SCAN": 1.31}, {"member": "cell 6, site 82", "r²SCAN": 1.42}, {"member": "cell 7, site 155", "r²SCAN": 0.87}, {"member": "cell 8, site 87", "r²SCAN": 1.29}], "agreement": {"margin": 0.05, "all methods": {"on_each_member's_sign": {"agree": 8, "disagree": 0}, "on_each_pair's_order": {"agree": 25, "disagree": 0, "too_close_to_tell": 3}}}}, {"quantity": "the formation energy at charge −1, in eV", "methods_and_checks": ["Plane-wave PAW DFT in our DFT code, in periodic amorphous cells of about 72 metal atoms that a learned potential quenched and r²SCAN relaxed. r²SCAN found the structures, and the hybrids are single points there. DD-PBE0 has 1/ε∞ of exact exchange, and HISS is a double range-separated hybrid. Each site is an O that was chosen beside its cell's widest void. \"HSE06, relaxed\" is no single point, but has each structure converged again in HSE06. At each charge DFT relaxed starting structures about the site. Where a first round of those gave a form of the wanted sort, with an even number of electrons, a learned potential proposed more. The lowest form of that sort was taken, which needn't be the lowest in the cell. Where hops were searched, it then settled, step by step, into any lower minimum that it reaches with its charge kept, either over less than 0.2 eV or, if that minimum is no hop away, by a way no higher than its lowest hop. The film wasn't annealed about it. The two added O stay bonded: as a molecule at 0, a superoxide at −1 and a peroxide at −2. Unlike other even forms, the molecule was relaxed with spin, as a triplet, and has to keep at least 1.4 of its spin of 2 on its own atoms. Two separate added O may lie lower, and so may the charge −4, as two oxide ions. The first starts lay within about 3.5 Å of the chosen O, and were followed wherever they relaxed to. No dispersion correction was added, which would lower a molecule's energy in the film. Its turning and rattling are treated as harmonic vibrations, which is crude in a wide void. A formation energy has the Fermi level at the same method's conduction edge, counts O from ½O₂ at rest, and has Kumagai and Oba's correction for a charge's images. A level (q/q′) is the Fermi level at which those charges' lowest forms tie. Unless they say otherwise, levels are counted from the same method's conduction edge in the perfect cell, with its atoms at rest, so a positive one is in the band. The valence edge is that cell's highest filled level, and a level under it means that the holes would rather be in the band. Two charges' forms may lie at different places, and what is calculated from both then includes the energy of that move. A site that has no such form, as one that traps nothing, has no value. At 30 sites of ten such defects in three compositions, r²SCAN's search was repeated with up to twice the starts and other random shakes. Of their 55 forms, 51 kept their energy within 0.05 eV. The other four differed by 0.3 to 0.5 eV (20 to 35% of r²SCAN's mean gap), two each way, so a search can miss a lower form. In cells four times as large, relaxed again in r²SCAN at the lower cutoff and with no new search, 55 formation energies moved by 0.13 eV, and 39 levels by 0.12 (root mean squares; both about 9% of that gap). Those of charged added O, of two holes and of two trapped electrons moved by up to 0.5. At the same structures, 16 r²SCAN levels differed in VASP by 0.04 eV, and 47 formation energies by 0.08 (root mean squares; 3 and 6% of that gap). From each method's conduction edge, 27 two-electron levels of added O, and of N, F or Cl in an O's place, lay on average 0.60 eV higher in r²SCAN than in the RPA with G₀W₀'s edge, and 0.42 higher in HSE06 (20 and 14% of G₀W₀'s gap). DD-PBE0's and HISS's differed from the RPA's by 2 and 4% of it (root mean squares). No energy or level of this defect in an amorphous film was compared with a measurement, so those and their trends with composition are unchecked. We found no sound measured energy of a peroxide of In, Ga or Zn. In crystals, the enthalpies of making Li₂O₂, SrO₂ and BaO₂ from their metals' oxides and O₂ were compared with measured ones, at 298 K and with r²SCAN's harmonic modes. HSE06's were too high by 0.29 eV for each added O (a root mean square; 49% of their size), which misses our bar of 0.2 eV, DD-PBE0's by 49%, HISS's by 41% and r²SCAN's by 27%. HSE06's changes between metals were off by 17% of the measured changes, within our bar of 50%. HSE06's gap of amorphous InGaZnO₄ is 21% under measured ones, and DD-PBE0's and HISS's are 8 to 9% over."], "members": [{"member": "cell 1, site 105", "r²SCAN": 0.03}, {"member": "cell 2, site 134", "r²SCAN": 0.03}, {"member": "cell 3, site 79", "r²SCAN": 0.4}, {"member": "cell 4, site 116", "r²SCAN": 0.48}, {"member": "cell 5, site 112", "r²SCAN": 0.27}, {"member": "cell 6, site 82", "r²SCAN": 0.22}, {"member": "cell 7, site 155", "r²SCAN": 0.43}, {"member": "cell 8, site 87", "r²SCAN": 0.65}], "agreement": {"margin": 0.05, "all methods": {"on_each_member's_sign": {"agree": 4, "disagree": 4}, "on_each_pair's_order": {"agree": 21, "disagree": 1, "too_close_to_tell": 6}}}}, {"quantity": "the formation energy at charge −2, in eV", "methods_and_checks": ["Plane-wave PAW DFT in our DFT code, in periodic amorphous cells of about 72 metal atoms that a learned potential quenched and r²SCAN relaxed. r²SCAN found the structures, and the hybrids are single points there. DD-PBE0 has 1/ε∞ of exact exchange, and HISS is a double range-separated hybrid. Each site is an O that was chosen beside its cell's widest void. \"HSE06, relaxed\" is no single point, but has each structure converged again in HSE06. At each charge DFT relaxed starting structures about the site. Where a first round of those gave a form of the wanted sort, with an even number of electrons, a learned potential proposed more. The lowest form of that sort was taken, which needn't be the lowest in the cell. Where hops were searched, it then settled, step by step, into any lower minimum that it reaches with its charge kept, either over less than 0.2 eV or, if that minimum is no hop away, by a way no higher than its lowest hop. The film wasn't annealed about it. The two added O stay bonded: as a molecule at 0, a superoxide at −1 and a peroxide at −2. Unlike other even forms, the molecule was relaxed with spin, as a triplet, and has to keep at least 1.4 of its spin of 2 on its own atoms. Two separate added O may lie lower, and so may the charge −4, as two oxide ions. The first starts lay within about 3.5 Å of the chosen O, and were followed wherever they relaxed to. No dispersion correction was added, which would lower a molecule's energy in the film. Its turning and rattling are treated as harmonic vibrations, which is crude in a wide void. A formation energy has the Fermi level at the same method's conduction edge, counts O from ½O₂ at rest, and has Kumagai and Oba's correction for a charge's images. A level (q/q′) is the Fermi level at which those charges' lowest forms tie. Unless they say otherwise, levels are counted from the same method's conduction edge in the perfect cell, with its atoms at rest, so a positive one is in the band. The valence edge is that cell's highest filled level, and a level under it means that the holes would rather be in the band. Two charges' forms may lie at different places, and what is calculated from both then includes the energy of that move. A site that has no such form, as one that traps nothing, has no value. At 30 sites of ten such defects in three compositions, r²SCAN's search was repeated with up to twice the starts and other random shakes. Of their 55 forms, 51 kept their energy within 0.05 eV. The other four differed by 0.3 to 0.5 eV (20 to 35% of r²SCAN's mean gap), two each way, so a search can miss a lower form. In cells four times as large, relaxed again in r²SCAN at the lower cutoff and with no new search, 55 formation energies moved by 0.13 eV, and 39 levels by 0.12 (root mean squares; both about 9% of that gap). Those of charged added O, of two holes and of two trapped electrons moved by up to 0.5. At the same structures, 16 r²SCAN levels differed in VASP by 0.04 eV, and 47 formation energies by 0.08 (root mean squares; 3 and 6% of that gap). From each method's conduction edge, 27 two-electron levels of added O, and of N, F or Cl in an O's place, lay on average 0.60 eV higher in r²SCAN than in the RPA with G₀W₀'s edge, and 0.42 higher in HSE06 (20 and 14% of G₀W₀'s gap). DD-PBE0's and HISS's differed from the RPA's by 2 and 4% of it (root mean squares). No energy or level of this defect in an amorphous film was compared with a measurement, so those and their trends with composition are unchecked. We found no sound measured energy of a peroxide of In, Ga or Zn. In crystals, the enthalpies of making Li₂O₂, SrO₂ and BaO₂ from their metals' oxides and O₂ were compared with measured ones, at 298 K and with r²SCAN's harmonic modes. HSE06's were too high by 0.29 eV for each added O (a root mean square; 49% of their size), which misses our bar of 0.2 eV, DD-PBE0's by 49%, HISS's by 41% and r²SCAN's by 27%. HSE06's changes between metals were off by 17% of the measured changes, within our bar of 50%. HSE06's gap of amorphous InGaZnO₄ is 21% under measured ones, and DD-PBE0's and HISS's are 8 to 9% over."], "members": [{"member": "cell 1, site 105", "r²SCAN": -0.69}, {"member": "cell 2, site 134", "r²SCAN": -0.3}, {"member": "cell 3, site 79", "r²SCAN": -0.13}, {"member": "cell 4, site 116", "r²SCAN": 0.17}, {"member": "cell 5, site 112", "r²SCAN": 0.01}, {"member": "cell 6, site 82", "r²SCAN": -0.31}, {"member": "cell 7, site 155", "r²SCAN": 0.13}, {"member": "cell 8, site 87", "r²SCAN": 0.09}]}]}